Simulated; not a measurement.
{"formula": "Ba2Pd4SnSb3", "space_group": "P-4m2", "property": "Mössbauer parameters", "of": {"nucleus": "119Sn"}, "method": {"name": "r²SCAN", "program": "dft", "known_error": "In our tests its isomer shifts missed 27 measured ones by 0.12 mm/s on average, and its splittings were typically a quarter off, and too large for tin(II)."}, "notes": ["The parameters are for atoms at rest. Velocities are for the γ ray of 23.87 keV. The splitting has the sign of eQVzz, for the excited level's tabulated quadrupole moment Q of −132 mb (Stone, IAEA, INDC(NDS)-0833, 2021).", "The isomer shift is against CaSnO₃ or SnO₂, from the density at the nucleus by a straight line that is fitted to the measured shifts of 27 sites. How well it ranks similar crystals hasn't been tested.", "Spin–orbit coupling is left out, which can move the gradients at and beside Sn and Sb. In our tests it moved some heavy elements' by next to nothing, and Bi's in Bi₂Se₃ by over half."], "values": {"sites": {"Sn": {"isomer_shift_mm_per_s": 2.16, "quadrupole_splitting_mm_per_s": 1.52, "Vzz_1e21_V_per_m2": -18.4, "asymmetry": 0, "Vzz_axis": "along c"}}}, "structure": {"cell": {"a": 4.74, "c": 10.882}, "sites": [["Ba", "2g", 0, 0.5, 0.2438], ["Pd", "1a", 0, 0, 0], ["Pd", "1b", 0.5, 0.5, 0], ["Pd", "2g", 0, 0.5, 0.6259], ["Sn", "1c", 0.5, 0.5, 0.5], ["Sb", "1d", 0, 0, 0.5], ["Sb", "2g", 0, 0.5, 0.8769]], "relaxed_in": "r²SCAN", "starting_structure": "a calculated one from the Alexandria database"}, "ground_state": {"method": "r²SCAN", "program": "dft", "energy_above_hull_meV_per_atom": 0, "magnetic_order": "none"}, "notes_on_the_results": {"notes": ["By Löwdin's projections, Sn's valence shell holds 1.48 s and 2.61 p electrons, of which the p orbital along the axis of Vzz holds 1.03 electrons, and the two across it 0.79 each on average. These counts move charge from anions to cations, so they compare only between sites with like neighbours, and to about 0.03 electron. In our tests such counts followed large changes of a gradient, but not always those of about 10%. In a few test crystals an s electron was worth about +3.6 mm/s of shift, and a p electron −0.4."]}, "run_times": {"this_property": ["r²SCAN single point with electric field gradients, 2 runs (10 atoms): 19 s (768 k-points) and 32 s (1,620 k-points) on 16 vCPUs (AMD EPYC).", "r²SCAN single point (10 atoms, 384 k-points): 54 s on 4 vCPUs (AMD EPYC).", "Together these used 17 vCPU-minutes."]}}